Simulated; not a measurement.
{"formula": "Rb2ZnSb2", "space_group": "C2/m", "property": "relaxed structure and formation energy", "method": {"name": "r²SCAN+rVV10", "program": "dft"}, "notes": ["The values with spin–orbit coupling rest on a further run, with no atom moved. All the others leave it out.", "The hull is built from a list of measured and predicted phases of these elements, in the same method. Most of those were relaxed by a learned potential and then loosely by DFT, which in a few left the potential's cell as it was.", "A label such as Rb1 counts that element's sites, in the structure's order.", "The formation energy is relative to bcc Rb, hcp Zn and rhombohedral Sb.", "Our list of phases has no other structure of this formula, so none was compared."], "caution": "Some of these results are doubtful; see the notes after them.", "structure": {"cell": {"a": 12.058, "b": 5.324, "c": 12.24, "beta": 122.75}, "sites": [["Rb", "4i", 0.0293, 0, 0.1936], ["Rb", "4i", 0.1905, 0, 0.6092], ["Zn", "4i", 0.2972, 0, 0.1435], ["Sb", "4i", 0.3562, 0, 0.9558], ["Sb", "4i", 0.4929, 0, 0.6148]], "relaxed_in": "r²SCAN+rVV10", "before_relaxation": {"source": "a guess, made by putting other elements into a known structure and scaling its cell", "space_group": "C2/m", "cell": {"a": 12.296, "b": 5.29, "c": 11.993, "beta": 119.02}, "sites": [["Rb", "4i", 0.0123, 0, 0.1862], ["Rb", "4i", 0.1783, 0, 0.5976], ["Zn", "4i", 0.2849, 0, 0.1493], ["Sb", "4i", 0.3531, 0, 0.9404], ["Sb", "4i", 0.4787, 0, 0.6189]]}}, "values": {"formation_energy_eV_per_atom": -0.418, "energy_above_hull_meV_per_atom": 105, "cohesive_energy_eV_per_atom": 2.2, "band_gap_eV": 0.0, "states_at_fermi_level_per_eV_per_atom": 0.06, "unenhanced_sommerfeld_coefficient_mJ_per_K2_per_mol_of_atoms": 0.14, "density_g_per_cm3": 4.82, "volume_Å3_per_atom": 33.05, "magnetic_order": "none", "formation_energy_with_spin_orbit_eV_per_atom": -0.42, "band_gap_with_spin_orbit_eV": 0.0, "states_at_fermi_level_with_spin_orbit_per_eV_per_atom": 0.05, "dimensions_of_bonding": 3, "is_polar": false, "nearest_neighbours_Å": {"Zn–Sb": 2.66, "Rb–Sb": 3.58, "Rb–Zn": 3.6}, "neighbours": {"Rb1": "4 Zn (1 at 3.60, 2 at 3.67 and 1 at 3.87 Å), 7 Sb (4 at 3.65, 2 at 3.88 and 1 at 3.97 Å) and 5 Rb at 3.94 to 4.45 Å", "Rb2": "6 Sb (1 at 3.58, 4 at 3.60 and 1 at 3.61 Å), 7 Rb at 3.87 to 4.52 Å and 2 Zn at 3.97 Å", "Zn": "4 Sb (1 at 2.66, 1 at 2.75 and 2 at 3.09 Å, the nearest two 114° apart) and 6 Rb at 3.60 to 3.97 Å", "Sb1": "3 Zn (1 at 2.75 and 2 at 3.09 Å), 1 Sb at 3.02 Å and 6 Rb at 3.58 to 3.97 Å", "Sb2": "1 Zn at 2.66 Å, 1 Sb at 2.91 Å (Zn–Sb–Sb 124°) and 7 Rb (4 at 3.60, 1 at 3.61 and 2 at 3.65 Å)"}, "lowest_mixture_of_other_formulas": [{"formula": "RbZnSb", "space_group": "P6_3/mmc", "share_of_atoms": 0.6, "formation_energy_eV_per_atom": -0.491, "structure_is_by_analogy": true}, {"formula": "RbSb", "space_group": "P2_1/c", "share_of_atoms": 0.4, "formation_energy_eV_per_atom": -0.569, "structure_is_from": "the Materials Project"}], "energy_above_that_mixture_meV_per_atom": 105}, "notes_on_the_results": {"notes": ["DFT reaches this structure both by itself and after a learned potential has taken the relaxation's first steps. No distortion of lower symmetry was looked for, except any that an order of spins or orbitals brings, so the crystal may be unstable against one.", "The states at the Fermi level are averaged over about 0.1 eV. Its bands overlap so little that this average may be what gives it most of them, so they and the Sommerfeld coefficient are only rough.", "No moments survive from a start with parallel spins.", "It has no gap, as the valence and conduction bands overlap, by at least 0.12 eV.", "With spin–orbit coupling any gap is at most 0.01 eV.", "Its bands, in r²SCAN+rVV10, touch or overlap only slightly, and that functional can close a real gap."], "on_the_method": {"known_error": "On compounds with a large volume per atom in our tests, it missed measured formation enthalpies by 0.06 eV per atom and volumes by 1.7% on average. Its competing phases and elements may have used any of our builds. Put on one zero, their energies agreed within 0.13 meV per atom in nine of ten, but about one magnetic run in fifty ended in another state."}}, "run_times": {"relaxation_and_ground_state": ["The learned potential PET-MAD, first guess at the structure, which DFT may not use (10 atoms): 16 s on 4 vCPUs (Intel Xeon).", "r²SCAN+rVV10 single point, 2 runs (10 atoms, 30 k-points, spin-polarised): 17 to 21 s each on 4 vCPUs (Intel Xeon).", "r²SCAN+rVV10 single point, 4 runs (10 atoms): from 4 s (120 k-points, spin-polarised, light settings) to 29 s (288 k-points) on 16 vCPUs, summing to 46 s.", "r²SCAN+rVV10 relaxation, 2 runs (10 atoms): 12 s (60 k-points, 6 steps) and 18 s (120 k-points, 7 steps) on 16 vCPUs (Intel Xeon).", "r²SCAN+rVV10 single point with band energies, 3 runs (10 atoms, 144 k-points): from 4 s (bands at 10 k-points) to 31 s (bands at 225 k-points) on 16 vCPUs, summing to 40 s.", "r²SCAN+rVV10 single point with density of states (10 atoms, 64 k-points, 512-point k-mesh for the density of states): 28 s on 16 vCPUs (Intel Xeon).", "r²SCAN+rVV10+SOC single point with density of states (10 atoms, 64 k-points, 512-point k-mesh for the density of states): 87 s on 16 vCPUs (AMD EPYC).", "r²SCAN+rVV10+SOC single point with band energies (10 atoms, 64 k-points, bands at 13 k-points): 17 s on 16 vCPUs (Intel Xeon).", "Together these used 70 vCPU-minutes."]}}